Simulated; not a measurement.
{"formula": "K2YNpSe4", "space_group": "P2/m", "property": "band gap", "method": {"name": "HSE06, without phonons or spin–orbit coupling", "program": "dft", "known_error": "We have no test on such magnets, and in our tests on four magnetic dioxides of actinides HSE06 missed the measured gap by 0.3 eV on average."}, "notes": ["Spin–orbit coupling, which is left out, splits a partly filled f shell, and may change this gap markedly.", "The remaining notes are on the crystal's structure and ground state.", "A partly filled 5f shell has several states in r²SCAN, and a calculation can end in one that is up to 0.1 eV per atom above the lowest, with another gap and another ranking of the magnetic orders.", "The ground state's moments on neptunium are the spins alone, without the orbital moments that spin–orbit coupling brings. The real moments on neptunium, and their order, may be quite different, or they may vanish.", "r²SCAN puts the filled 5f levels of neptunium too high and the empty ones too low, so the real gap may be much wider than r²SCAN's.", "r²SCAN+rVV10 can choose the wrong magnetic order, or give one to a crystal that really has none."], "caution": "Some of these results are doubtful; see the notes after them.", "values": {"band_gap_eV": 1.58, "gap_type": "direct", "valence_top_at": "Γ", "conduction_bottom_at": "Γ", "least_direct_gap_eV": 1.58, "band_gap_with_spin_orbit_eV": null}, "structure": {"cell": {"a": 7.346, "b": 4.241, "c": 7.948, "beta": 107.98}, "sites": [["K", "1a", 0, 0, 0], ["K", "1e", 0.5, 0.5, 0], ["Y", "1f", 0, 0.5, 0.5], ["Np", "1g", 0.5, 0, 0.5], ["Se", "2m", 0.2307, 0, 0.7093], ["Se", "2n", 0.257, 0.5, 0.2885]], "relaxed_in": "r²SCAN+rVV10", "starting_structure": "a calculated one from the Alexandria database"}, "ground_state": {"method": "r²SCAN+rVV10", "program": "dft", "energy_above_hull_meV_per_atom": 3, "band_gap_eV": 0.72, "band_gap_with_spin_orbit_eV": 0.5, "magnetic_order": "ferromagnetic", "kind_of_order_is_decided_in_this_method": false}, "notes_on_the_results": {"notes": ["Both edges belong to the majority spin.", "HSE06's state is the lower of two that were found with the d or f orbitals filled differently, by 11 meV per atom.", "HSE06 with spin–orbit coupling isn't set up here for magnets. The change that the coupling makes in r²SCAN+rVV10 would leave a gap of 1.35 eV, but what it does to this partly filled shell there needn't hold in HSE06.", "The remaining notes are on the crystal's structure and ground state.", "The magnetic order is undecided, since the lowest states are too close to rank with confidence.", "The gap depends on the order: in r²SCAN+rVV10 and on the same k-points, another state, with opposed spins and no net moment, has a gap that is 0.36 eV wider.", "A run with spin–orbit coupling can settle in several states, so it was started both afresh and from the saved density of a run without the coupling. The start from the density gives the values with the coupling, since it ended 174 meV per Np atom below the fresh start, which had a gap of 0.14 eV. These starts can't rule out a still lower state. Each run that read the density was on the DFT code, and its time includes a repeat of the run that saved it."]}, "run_times": {"this_property": ["HSE06 single point with band energies, 2 runs (8 atoms, 45 k-points, bands at 11 k-points, spin-polarised): 3.4 to 5.4 min each on 16 vCPUs.", "PBEsol+U single point, 3 runs (8 atoms, 12 k-points, spin-polarised): 11 to 61 s each on 4 vCPUs (Intel Xeon), summing to 1.7 min.", "PBEsol+U search for the lowest filling of the orbitals (8 atoms, 12 k-points, spin-polarised, light settings): 62 s on 4 vCPUs (Intel Xeon).", "Together these used 2.5 vCPU-hours."]}}